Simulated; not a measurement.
{"series": "AlN with 12 X on cation sites and 12 Zr on cation sites, in a cell of 48 formula units, stress-free", "what_changes": "the element X", "about": "These values are gathered from the members' own records, and the series may have further members that aren't given here. A pair of members is compared in the methods that have both. The methods disagree on it if two put it in opposite orders, each by more than any stated margin, and it's otherwise too close to tell if one is within that margin. Signs are counted likewise. A percentage is null where the mean size is within the margin. Agreement between methods doesn't show that they're right.", "quantities": [{"quantity": "the rock salt phase's energy over the wurtzite phase's, in meV per formula unit", "methods_and_checks": ["DFT, from structures that the learned potential PET-MAD proposed. Each semilocal functional has its own relaxations, and any other method is a single point on those of r²SCAN+rVV10. Rock salt's cations are always quasi-random. The nearest checks against measurements follow, for r²SCAN+rVV10. The dopant's share past which rock salt is lower than wurtzite, against where it first appears in films: 33% off on 4 values (mark 25%). This missed our marks. It's 49% against 35 to 40% in AlScN, 37% against 58% in ZnMgO, and 19% against 30% in AlCrN."], "members": [{"member": "Mg", "r²SCAN+rVV10": 47.8, "r²SCAN": 91.1, "PBEsol": -17.5, "LDA": -36.3, "HSE06": 53.7}, {"member": "Ca", "r²SCAN+rVV10": 87.3, "r²SCAN": 125.8, "PBEsol": 36.5, "LDA": 13.3, "HSE06": 107.7}, {"member": "Zn", "r²SCAN+rVV10": 212.8, "r²SCAN": 258.3, "PBEsol": 151.6, "LDA": 143.7, "HSE06": 219.7}, {"member": "Be", "note": "No value, as the wurtzite phase had 1 of its 24 columns turn over."}, {"member": "Sr", "note": "No value, as the rock salt phase distorted past our own limit of 0.40 Å rms."}], "agreement": {"margin": 2.0, "all methods": {"on_each_member's_sign": {"agree": 2, "disagree": 1}, "on_each_pair's_order": {"agree": 3, "disagree": 0}}, "r²SCAN against r²SCAN+rVV10": {"on_each_member's_sign": {"agree": 3, "disagree": 0}, "on_each_pair's_order": {"agree": 3, "disagree": 0}, "mean_difference": 42.4, "mean_absolute_difference_as_percent_of_the_mean_size": 36.6, "mean_absolute_difference_in_changes_between_members_as_percent_of_their_mean_size": 4.2}, "PBEsol against r²SCAN+rVV10": {"on_each_member's_sign": {"agree": 2, "disagree": 1}, "on_each_pair's_order": {"agree": 3, "disagree": 0}, "mean_difference": -59.1, "mean_absolute_difference_as_percent_of_the_mean_size": 51.0, "mean_absolute_difference_in_changes_between_members_as_percent_of_their_mean_size": 8.8}, "LDA against r²SCAN+rVV10": {"on_each_member's_sign": {"agree": 2, "disagree": 1}, "on_each_pair's_order": {"agree": 3, "disagree": 0}, "mean_difference": -75.7, "mean_absolute_difference_as_percent_of_the_mean_size": 65.3, "mean_absolute_difference_in_changes_between_members_as_percent_of_their_mean_size": 9.1}, "HSE06 against r²SCAN+rVV10": {"on_each_member's_sign": {"agree": 3, "disagree": 0}, "on_each_pair's_order": {"agree": 3, "disagree": 0}, "mean_difference": 11.1, "mean_absolute_difference_as_percent_of_the_mean_size": 9.5, "mean_absolute_difference_in_changes_between_members_as_percent_of_their_mean_size": 8.8}}}, {"quantity": "the wurtzite phase's gap, in eV", "methods_and_checks": ["DFT, from structures that the learned potential PET-MAD proposed. Each semilocal functional has its own relaxations, and any other method is a single point on those of r²SCAN+rVV10. The gap counts a defect's level. The nearest checks against measurements follow. The HSE06 gap, against AlScN, AlBN, AlYN and ZnMgO films: 12% off on 13 values (mark 10%); the changes are 39% off; 7 of 8 go the right way. This missed our marks."], "members": [{"member": "Mg", "r²SCAN+rVV10": 2.13, "r²SCAN": 2.15, "PBEsol": 1.77, "LDA": 1.69, "HSE06": 2.87}, {"member": "Ca", "r²SCAN+rVV10": 1.77, "r²SCAN": 1.82, "PBEsol": 1.44, "LDA": 1.35, "HSE06": 2.49}, {"member": "Zn", "r²SCAN+rVV10": 1.98, "r²SCAN": 2.01, "PBEsol": 1.67, "LDA": 1.63, "HSE06": 2.75}, {"member": "Be", "note": "No value, as the wurtzite phase had 1 of its 24 columns turn over."}, {"member": "Sr", "r²SCAN+rVV10": 1.62, "r²SCAN": 1.65, "PBEsol": 1.31, "LDA": 1.26, "HSE06": 2.31}], "agreement": {"margin": 0.03, "all methods": {"on_each_member's_sign": {"agree": 4, "disagree": 0}, "on_each_pair's_order": {"agree": 6, "disagree": 0}}, "r²SCAN against r²SCAN+rVV10": {"on_each_member's_sign": {"agree": 4, "disagree": 0}, "on_each_pair's_order": {"agree": 6, "disagree": 0}, "mean_difference": 0.0325, "mean_absolute_difference_as_percent_of_the_mean_size": 1.7, "mean_absolute_difference_in_changes_between_members_as_percent_of_their_mean_size": 5.2}, "PBEsol against r²SCAN+rVV10": {"on_each_member's_sign": {"agree": 4, "disagree": 0}, "on_each_pair's_order": {"agree": 6, "disagree": 0}, "mean_difference": -0.328, "mean_absolute_difference_as_percent_of_the_mean_size": 17.5, "mean_absolute_difference_in_changes_between_members_as_percent_of_their_mean_size": 9.8}, "LDA against r²SCAN+rVV10": {"on_each_member's_sign": {"agree": 4, "disagree": 0}, "on_each_pair's_order": {"agree": 6, "disagree": 0}, "mean_difference": -0.393, "mean_absolute_difference_as_percent_of_the_mean_size": 20.9, "mean_absolute_difference_in_changes_between_members_as_percent_of_their_mean_size": 19.0}, "HSE06 against r²SCAN+rVV10": {"on_each_member's_sign": {"agree": 4, "disagree": 0}, "on_each_pair's_order": {"agree": 6, "disagree": 0}, "mean_difference": 0.73, "mean_absolute_difference_as_percent_of_the_mean_size": 38.9, "mean_absolute_difference_in_changes_between_members_as_percent_of_their_mean_size": 14.9}}}, {"quantity": "the barrier to uniform reversal by the layered hexagonal structure, in meV per formula unit", "methods_and_checks": ["DFT, from structures that the learned potential PET-MAD proposed. Each semilocal functional has its own relaxations, and any other method is a single point on those of r²SCAN+rVV10. A barrier is its top over the starting state, so it leaves out the larger climb from any lower structure on the way. Barriers have no measured values. The nearest checks against measurements follow, for r²SCAN+rVV10. The steepest slope of a uniform reversal's energy against its polarisation, in stress-free cells, against alloy films' coercive fields: 4.0 times as large on 9 values (mark 50%). This missed our marks. In clamped AlScN it's 6 times. Films switch by nuclei and moving walls. That slope's relative changes, against those of coercive fields: the changes are 39% off; 12 of 14 go the right way. This met our marks."], "members": [{"member": "Mg", "r²SCAN+rVV10": 46.5, "r²SCAN": 54.5, "PBEsol": 23.3, "LDA": 18.9, "HSE06": 43.5}, {"member": "Ca", "r²SCAN+rVV10": 108.4, "r²SCAN": 118.7, "PBEsol": 73.5, "LDA": 64.8, "HSE06": 108.4}, {"member": "Zn", "r²SCAN+rVV10": 124.3, "r²SCAN": 132.8, "PBEsol": 94.8, "LDA": 94.7, "HSE06": 118.2}, {"member": "Be", "note": "No value, as the wurtzite phase had 1 of its 24 columns turn over."}, {"member": "Sr", "note": "Its own record lists a doubt. In r²SCAN, the reversed state of the route by the layered hexagonal structure had 1 of its 24 columns turn back.", "r²SCAN+rVV10": 191.0, "PBEsol": 154.2, "LDA": 150.1, "HSE06": 183.0}], "agreement": {"margin": 2.0, "all methods": {"on_each_member's_sign": {"agree": 4, "disagree": 0}, "on_each_pair's_order": {"agree": 6, "disagree": 0}}, "PBEsol against r²SCAN+rVV10": {"on_each_member's_sign": {"agree": 4, "disagree": 0}, "on_each_pair's_order": {"agree": 6, "disagree": 0}, "mean_difference": -31.1, "mean_absolute_difference_as_percent_of_the_mean_size": 26.5, "mean_absolute_difference_in_changes_between_members_as_percent_of_their_mean_size": 10.3}, "LDA against r²SCAN+rVV10": {"on_each_member's_sign": {"agree": 4, "disagree": 0}, "on_each_pair's_order": {"agree": 6, "disagree": 0}, "mean_difference": -35.4, "mean_absolute_difference_as_percent_of_the_mean_size": 30.1, "mean_absolute_difference_in_changes_between_members_as_percent_of_their_mean_size": 13.2}, "HSE06 against r²SCAN+rVV10": {"on_each_member's_sign": {"agree": 4, "disagree": 0}, "on_each_pair's_order": {"agree": 6, "disagree": 0}, "mean_difference": -4.27, "mean_absolute_difference_as_percent_of_the_mean_size": 3.6, "mean_absolute_difference_in_changes_between_members_as_percent_of_their_mean_size": 6.0}, "r²SCAN against r²SCAN+rVV10": {"on_each_member's_sign": {"agree": 3, "disagree": 0}, "on_each_pair's_order": {"agree": 3, "disagree": 0}, "mean_difference": 8.93, "mean_absolute_difference_as_percent_of_the_mean_size": 9.6, "mean_absolute_difference_in_changes_between_members_as_percent_of_their_mean_size": 3.0}}}, {"quantity": "the barrier on the lowest free path found, in meV per formula unit", "methods_and_checks": ["DFT, from structures that the learned potential PET-MAD proposed. Each semilocal functional has its own relaxations, and any other method is a single point on those of r²SCAN+rVV10. A barrier is its top over the starting state, so it leaves out the larger climb from any lower structure on the way. On a free path the rows of atoms needn't reverse in step, so its barrier depends on the cell's size. The main method is r²SCAN+rVV10. The other methods have only the saddle that is highest in the main one. Barriers have no measured values. The nearest checks against measurements follow, for r²SCAN+rVV10. The steepest slope of a uniform reversal's energy against its polarisation, in stress-free cells, against alloy films' coercive fields: 4.0 times as large on 9 values (mark 50%). This missed our marks. In clamped AlScN it's 6 times. Films switch by nuclei and moving walls. That slope's relative changes, against those of coercive fields: the changes are 39% off; 12 of 14 go the right way. This met our marks."], "members": [{"member": "Mg", "note": "Its own record lists a doubt. In PBEsol and LDA no saddle was found near the free path's top, so it has no value there.", "r²SCAN+rVV10": 38.3, "r²SCAN": 46.1, "HSE06": 35.4}, {"member": "Ca", "r²SCAN+rVV10": 33.1, "r²SCAN": 35.3, "PBEsol": 26.0, "LDA": 23.1, "HSE06": 32.3}, {"member": "Zn", "r²SCAN+rVV10": 61.3, "r²SCAN": 57.4, "PBEsol": 56.0, "LDA": 59.9, "HSE06": 54.2}, {"member": "Be", "note": "No value, as the wurtzite phase had 1 of its 24 columns turn over."}, {"member": "Sr", "note": "Its own record lists a doubt. In PET-MAD the free path passes through a structure 20 meV per formula unit below both polar states. The barrier that is given counts from the start, and the climb out of that structure is larger.", "r²SCAN+rVV10": 15.1, "r²SCAN": 12.9, "PBEsol": 14.4, "LDA": 15.1, "HSE06": 11.6}], "agreement": {"margin": 2.0, "all methods": {"on_each_member's_sign": {"agree": 4, "disagree": 0}, "on_each_pair's_order": {"agree": 6, "disagree": 0}}, "r²SCAN against r²SCAN+rVV10": {"on_each_member's_sign": {"agree": 4, "disagree": 0}, "on_each_pair's_order": {"agree": 6, "disagree": 0}, "mean_difference": 0.975, "mean_absolute_difference_as_percent_of_the_mean_size": 10.9, "mean_absolute_difference_in_changes_between_members_as_percent_of_their_mean_size": 27.5}, "HSE06 against r²SCAN+rVV10": {"on_each_member's_sign": {"agree": 4, "disagree": 0}, "on_each_pair's_order": {"agree": 6, "disagree": 0}, "mean_difference": -3.57, "mean_absolute_difference_as_percent_of_the_mean_size": 9.7, "mean_absolute_difference_in_changes_between_members_as_percent_of_their_mean_size": 13.6}, "PBEsol against r²SCAN+rVV10": {"on_each_member's_sign": {"agree": 3, "disagree": 0}, "on_each_pair's_order": {"agree": 3, "disagree": 0}, "mean_difference": -4.37, "mean_absolute_difference_as_percent_of_the_mean_size": 12.0, "mean_absolute_difference_in_changes_between_members_as_percent_of_their_mean_size": 13.9}, "LDA against r²SCAN+rVV10": {"on_each_member's_sign": {"agree": 3, "disagree": 0}, "on_each_pair's_order": {"agree": 3, "disagree": 0}, "mean_difference": -3.8, "mean_absolute_difference_as_percent_of_the_mean_size": 10.4, "mean_absolute_difference_in_changes_between_members_as_percent_of_their_mean_size": 21.6}}}, {"quantity": "the polarisation that reverses by the layered hexagonal structure, in μC/cm²", "methods_and_checks": ["DFT, from structures that the learned potential PET-MAD proposed. Each semilocal functional has its own relaxations, and any other method is a single point on those of r²SCAN+rVV10. The nearest checks against measurements follow, for r²SCAN+rVV10. The polarisation, against the remanent one of AlScN, AlBN, AlYN, AlGdN, GaScN and ZnMgO films: 7% off on 15 values (mark 10%); the changes are 37% off; 6 of 6 go the right way. This met our marks."], "members": [{"member": "Mg", "r²SCAN+rVV10": 99.2, "r²SCAN": 100.4, "PBEsol": 95.3, "LDA": 94.2}, {"member": "Ca", "r²SCAN+rVV10": 91.6, "r²SCAN": 93.0, "PBEsol": 89.6, "LDA": 87.7}, {"member": "Zn", "r²SCAN+rVV10": 108.3, "r²SCAN": 108.7, "PBEsol": 106.6, "LDA": 107.2}, {"member": "Be", "note": "No value, as the wurtzite phase had 1 of its 24 columns turn over."}, {"member": "Sr", "note": "Its own record lists a doubt. In r²SCAN, the reversed state of the route by the layered hexagonal structure had 1 of its 24 columns turn back.", "r²SCAN+rVV10": 95.1, "PBEsol": 94.4, "LDA": 94.8}], "agreement": {"margin": 0.3, "all methods": {"on_each_member's_sign": {"agree": 4, "disagree": 0}, "on_each_pair's_order": {"agree": 5, "disagree": 1}}, "PBEsol against r²SCAN+rVV10": {"on_each_member's_sign": {"agree": 4, "disagree": 0}, "on_each_pair's_order": {"agree": 6, "disagree": 0}, "mean_difference": -2.07, "mean_absolute_difference_as_percent_of_the_mean_size": 2.1, "mean_absolute_difference_in_changes_between_members_as_percent_of_their_mean_size": 18.3}, "LDA against r²SCAN+rVV10": {"on_each_member's_sign": {"agree": 4, "disagree": 0}, "on_each_pair's_order": {"agree": 5, "disagree": 1}, "mean_difference": -2.57, "mean_absolute_difference_as_percent_of_the_mean_size": 2.6, "mean_absolute_difference_in_changes_between_members_as_percent_of_their_mean_size": 31.2}, "r²SCAN against r²SCAN+rVV10": {"on_each_member's_sign": {"agree": 3, "disagree": 0}, "on_each_pair's_order": {"agree": 3, "disagree": 0}, "mean_difference": 1.0, "mean_absolute_difference_as_percent_of_the_mean_size": 1.0, "mean_absolute_difference_in_changes_between_members_as_percent_of_their_mean_size": 6.0}}}]}